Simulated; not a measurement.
{"formula": "CrNi6Ga", "space_group": "P4/mmm", "property": "orbital make-up of the electronic states", "method": {"name": "r²SCAN, with Löwdin's projections of the states", "program": "our DFT code", "known_error": "In our tests on 61 crystals, our DFT code and VASP agreed within 0.05 eV on a centre and 1 point on a share nine times in ten, but another choice of orbitals often changes a share by 10 to 60% of itself, and typically moves a centre by 0.1 eV, or by 0.3 for an early metal's d and 0.7 for a metal's p."}, "notes": ["Our DFT code projects the states on free atoms' orbitals, made orthogonal by Löwdin's method, and our own script averages over energy, so counts and shares are approximate.", "A shell's centre is the mean energy of the middle 80% of its filled states, over all its element's atoms, and its marks are the means around their 10% and 90% points. Its count includes its share of the bonds, so a formally empty shell has one too.", "Energies are from the Fermi level, and states are counted down to −12 eV, or −17 for Cr 3d, Ga 4s and Ga 4p. A shell may have gaps between its marks, so its centre is a mean and needn't be a level. Weight in a distant band can pull a mark far out, and the centre too.", "Densities of states are of both spins, and are converged to about 5%, except beside narrow peaks and in dips. Those at the Fermi level are averaged over about 0.1 eV, so beside a steep edge they take in its tail.", "The rest of the states lies in shells that aren't named, such as most elements' outer s, or in no orbital, as between the atoms. Most metals' empty p shells aren't projected on, so their neighbours' counts and shares take in part of that weight.", "The remaining notes are on the crystal's structure and ground state.", "r²SCAN puts the magnetic metals Cr, Fe and Co too low in energy beside many of their compounds, so one that has been made can seem unstable, most of all where that element is among its competing phases.", "r²SCAN can give a metal moments that are too large, or that the real one lacks, and can choose the wrong order."], "values": {"filled_shells": {"Cr 3d": {"electrons_per_atom": 5.1, "centre_eV": -2.58, "lower_mark_eV": -4.6, "upper_mark_eV": -0.5}, "Ni 3d": {"electrons_per_atom": 8.8, "centre_eV": -2.08, "lower_mark_eV": -3.9, "upper_mark_eV": -0.6}, "Ga 4s": {"electrons_per_atom": 1.3, "centre_eV": -7.63, "lower_mark_eV": -10.0, "upper_mark_eV": -2.6}, "Ga 4p": {"electrons_per_atom": 2.6, "centre_eV": -4.41, "lower_mark_eV": -7.4, "upper_mark_eV": -1.8}}, "states_at_the_fermi_level_per_eV_per_atom": 0.91, "mean_states_per_eV_per_atom_in_ranges_from_the_fermi_level": {"−1.5 to 0 eV": 1.76, "−0.3 to 0 eV": 1.06, "0 to 0.3 eV": 0.82, "0 to 1.5 eV": 0.64}, "shares_at_the_fermi_level_percent": {"Ni 3d": 77, "Cr 3d": 15, "Ga 4p": 2, "the rest": 4}, "states_at_the_fermi_level_per_eV_per_atom_of_its_element": {"Cr 3d": 1.13, "Ni 3d": 0.94, "Ga 4s": 0.025, "Ga 4p": 0.17}}, "structure": {"cell": {"a": 3.534, "c": 7.028}, "sites": [["Cr", "1a", 0, 0, 0], ["Ni", "1c", 0.5, 0.5, 0], ["Ni", "1d", 0.5, 0.5, 0.5], ["Ni", "4i", 0, 0.5, 0.2476], ["Ga", "1b", 0, 0, 0.5]], "relaxed_in": "r²SCAN", "starting_structure": "a calculated one, made by putting other elements into a structure from the Materials Project or the Crystallography Open Database and relaxing it with the learned potential PET-OMat"}, "ground_state": {"method": "r²SCAN", "program": "our DFT code", "energy_above_hull_meV_per_atom": 9, "magnetic_order": "ferromagnetic"}, "notes_on_the_results": {"notes": ["Within 1.5 eV of the Fermi level the density of states, per eV and atom and averaged over about 0.1 eV, is highest (2.47) at −0.95 eV. Within 1.5 eV of the Fermi level it is lowest (0.43) at +0.55 eV."]}, "run_times": {"this_property": ["Our DFT code, r²SCAN single point with density of states (8 atoms, 500 k-points, 3,610-point k-mesh for the density of states, spin-polarised): 40 s on 16 vCPUs (AMD EPYC)."]}}